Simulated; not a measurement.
{"series": "Responses to fields and strains: HfO2 with 2 Nd on cation sites and 1 anion vacancy, in a cell of 32 formula units, as a (111) film", "what_changes": "the strain", "about": "These values are gathered from the members' own records, and the series may have further members that aren't given here. A pair of members is compared in the methods that have both. The methods disagree on it if two put it in opposite orders, each by more than any stated margin, and it's otherwise too close to tell if one is within that margin. Signs are counted likewise. A percentage is null where the mean size is within the margin. Agreement between methods doesn't show that they're right.", "quantities": [{"quantity": "the polar phase's static permittivity normal to the film", "methods_and_checks": ["DFT, for one domain at 0 K, from structures that the learned potential PET-MAD proposed. Each functional has its own relaxations. Against measurements, the static permittivity of stress-free cells in r²SCAN+rVV10 had errors of −31 to +145% (8 values) in HfO2 and its alloys and −11 to +27% (6 values) in ZrO2 and its alloys."], "members": [{"member": "-2%", "r²SCAN+rVV10": 22.9, "r²SCAN": 23.6, "PBEsol": 24.4, "LDA": 23.3}, {"member": "0%", "r²SCAN+rVV10": 21.6, "r²SCAN": 22.3, "PBEsol": 22.9, "LDA": 21.7}, {"member": "2%", "r²SCAN+rVV10": 23.1, "r²SCAN": 24.0, "PBEsol": 24.6, "LDA": 23.3}], "agreement": {"margin": 0.2, "all methods": {"on_each_member's_sign": {"agree": 3, "disagree": 0}, "on_each_pair's_order": {"agree": 2, "disagree": 0, "too_close_to_tell": 1}}, "r²SCAN against r²SCAN+rVV10": {"on_each_member's_sign": {"agree": 3, "disagree": 0}, "on_each_pair's_order": {"agree": 2, "disagree": 0, "too_close_to_tell": 1}, "mean_difference": 0.767, "mean_absolute_difference_as_percent_of_the_mean_size": 3.4, "mean_absolute_difference_in_changes_between_members_as_percent_of_their_mean_size": 13.3}, "PBEsol against r²SCAN+rVV10": {"on_each_member's_sign": {"agree": 3, "disagree": 0}, "on_each_pair's_order": {"agree": 2, "disagree": 0, "too_close_to_tell": 1}, "mean_difference": 1.43, "mean_absolute_difference_as_percent_of_the_mean_size": 6.4, "mean_absolute_difference_in_changes_between_members_as_percent_of_their_mean_size": 13.3}, "LDA against r²SCAN+rVV10": {"on_each_member's_sign": {"agree": 3, "disagree": 0}, "on_each_pair's_order": {"agree": 2, "disagree": 0, "too_close_to_tell": 1}, "mean_difference": 0.233, "mean_absolute_difference_as_percent_of_the_mean_size": 1.0, "mean_absolute_difference_in_changes_between_members_as_percent_of_their_mean_size": 20.0}}}, {"quantity": "the polar phase's e33, in C/m²", "methods_and_checks": ["DFT, for one domain at 0 K, from structures that the learned potential PET-MAD proposed. Each functional has its own relaxations. Signs are for an axis along the polarisation, as counted from the fluorite structure. This quantity wasn't checked against measurements in HfO2 or ZrO2."], "members": [{"member": "-2%", "r²SCAN+rVV10": -1.58, "r²SCAN": -1.33, "PBEsol": -1.45, "LDA": -1.7}, {"member": "0%", "r²SCAN+rVV10": -1.44, "r²SCAN": -1.32, "PBEsol": -1.36, "LDA": -1.51}, {"member": "2%", "r²SCAN+rVV10": -1.63, "r²SCAN": -1.8, "PBEsol": -1.59, "LDA": -1.5}], "agreement": {"margin": 0.015, "all methods": {"on_each_member's_sign": {"agree": 3, "disagree": 0}, "on_each_pair's_order": {"agree": 0, "disagree": 1, "too_close_to_tell": 2}}, "r²SCAN against r²SCAN+rVV10": {"on_each_member's_sign": {"agree": 3, "disagree": 0}, "on_each_pair's_order": {"agree": 2, "disagree": 0, "too_close_to_tell": 1}, "mean_difference": 0.0667, "mean_absolute_difference_as_percent_of_the_mean_size": 11.6, "mean_absolute_difference_in_changes_between_members_as_percent_of_their_mean_size": 221.1}, "PBEsol against r²SCAN+rVV10": {"on_each_member's_sign": {"agree": 3, "disagree": 0}, "on_each_pair's_order": {"agree": 3, "disagree": 0}, "mean_difference": 0.0833, "mean_absolute_difference_as_percent_of_the_mean_size": 5.4, "mean_absolute_difference_in_changes_between_members_as_percent_of_their_mean_size": 47.4}, "LDA against r²SCAN+rVV10": {"on_each_member's_sign": {"agree": 3, "disagree": 0}, "on_each_pair's_order": {"agree": 1, "disagree": 1, "too_close_to_tell": 1}, "mean_difference": -0.02, "mean_absolute_difference_as_percent_of_the_mean_size": 6.9, "mean_absolute_difference_in_changes_between_members_as_percent_of_their_mean_size": 131.6}}}, {"quantity": "the polar phase's d33 with its plane clamped, in pm/V", "methods_and_checks": ["DFT, for one domain at 0 K, from structures that the learned potential PET-MAD proposed. Each functional has its own relaxations. Signs are for an axis along the polarisation, as counted from the fluorite structure. This quantity wasn't checked against measurements in HfO2 or ZrO2."], "members": [{"member": "-2%", "r²SCAN+rVV10": -4.35, "r²SCAN": -4.41, "PBEsol": -3.87, "LDA": -3.49}, {"member": "0%", "r²SCAN+rVV10": -2.65, "r²SCAN": -2.9, "PBEsol": -2.44, "LDA": -2.05}, {"member": "2%", "r²SCAN+rVV10": -1.38, "r²SCAN": -1.54, "PBEsol": -0.76, "LDA": -0.29}], "agreement": {"margin": 0.05, "all methods": {"on_each_member's_sign": {"agree": 3, "disagree": 0}, "on_each_pair's_order": {"agree": 3, "disagree": 0}}, "r²SCAN against r²SCAN+rVV10": {"on_each_member's_sign": {"agree": 3, "disagree": 0}, "on_each_pair's_order": {"agree": 3, "disagree": 0}, "mean_difference": -0.157, "mean_absolute_difference_as_percent_of_the_mean_size": 5.6, "mean_absolute_difference_in_changes_between_members_as_percent_of_their_mean_size": 6.4}, "PBEsol against r²SCAN+rVV10": {"on_each_member's_sign": {"agree": 3, "disagree": 0}, "on_each_pair's_order": {"agree": 3, "disagree": 0}, "mean_difference": 0.437, "mean_absolute_difference_as_percent_of_the_mean_size": 15.6, "mean_absolute_difference_in_changes_between_members_as_percent_of_their_mean_size": 13.8}, "LDA against r²SCAN+rVV10": {"on_each_member's_sign": {"agree": 3, "disagree": 0}, "on_each_pair's_order": {"agree": 3, "disagree": 0}, "mean_difference": 0.85, "mean_absolute_difference_as_percent_of_the_mean_size": 30.4, "mean_absolute_difference_in_changes_between_members_as_percent_of_their_mean_size": 16.5}}}, {"quantity": "the tetragonal phase's static permittivity normal to the film, with its fourfold axis at about 55° to the film's normal", "methods_and_checks": ["DFT, for one domain at 0 K, from structures that the learned potential PET-MAD proposed. Each functional has its own relaxations. Against measurements, the static permittivity of stress-free cells in r²SCAN+rVV10 had errors of −31 to +145% (8 values) in HfO2 and its alloys and −11 to +27% (6 values) in ZrO2 and its alloys."], "members": [{"member": "-2%", "note": "In every method the tetragonal cell has distorted with the cell's own period, and only 38 to 53% of the Hf and Zr that could have eight bonds keep them. That can halve its permittivity. The tetragonal phase's ions don't respond linearly to fields of ±1 MV/cm in r²SCAN+rVV10, so its linear values may hold only for much smaller ones.", "r²SCAN+rVV10": 54.8, "r²SCAN": 55.6, "PBEsol": 37.3, "LDA": 36.8}, {"member": "0%", "note": "In every method the tetragonal cell has distorted with the cell's own period, and only 34 to 50% of the Hf and Zr that could have eight bonds keep them. That can halve its permittivity.", "r²SCAN+rVV10": 35.0, "r²SCAN": 39.2, "PBEsol": 37.3, "LDA": 29.3}, {"member": "2%", "note": "In every method the tetragonal cell has distorted with the cell's own period, and only 23 to 30% of the Hf and Zr that could have eight bonds keep them. That can halve its permittivity.", "r²SCAN+rVV10": 24.1, "r²SCAN": 24.5, "PBEsol": 25.0, "LDA": 23.8}], "agreement": {"margin": 0.4, "all methods": {"on_each_member's_sign": {"agree": 3, "disagree": 0}, "on_each_pair's_order": {"agree": 2, "disagree": 0, "too_close_to_tell": 1}}, "r²SCAN against r²SCAN+rVV10": {"on_each_member's_sign": {"agree": 3, "disagree": 0}, "on_each_pair's_order": {"agree": 3, "disagree": 0}, "mean_difference": 1.8, "mean_absolute_difference_as_percent_of_the_mean_size": 4.7, "mean_absolute_difference_in_changes_between_members_as_percent_of_their_mean_size": 12.4}, "PBEsol against r²SCAN+rVV10": {"on_each_member's_sign": {"agree": 3, "disagree": 0}, "on_each_pair's_order": {"agree": 2, "disagree": 0, "too_close_to_tell": 1}, "mean_difference": -4.77, "mean_absolute_difference_as_percent_of_the_mean_size": 18.2, "mean_absolute_difference_in_changes_between_members_as_percent_of_their_mean_size": 64.5}, "LDA against r²SCAN+rVV10": {"on_each_member's_sign": {"agree": 3, "disagree": 0}, "on_each_pair's_order": {"agree": 3, "disagree": 0}, "mean_difference": -8.0, "mean_absolute_difference_as_percent_of_the_mean_size": 21.1, "mean_absolute_difference_in_changes_between_members_as_percent_of_their_mean_size": 57.7}}}]}